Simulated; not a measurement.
{"formula": "TiBe12", "space_group": "I4/mmm", "property": "relaxed structure and ground state", "method": {"name": "PBEsol", "program": "dft", "in_general": "The crystal is relaxed with density functional theory in a plane-wave PAW code, using PBEsol, a GGA functional, with spin. DFT starts from a learned potential's guess (PET-MAD or PET-OMat) where that lies near the starting structure, and from the starting structure too where the guess goes far. A few collinear magnetic orders are tried wherever a moment survives, and the relaxation keeps the starting symmetry unless such an order lowers it. All this is at 0 K, for perfectly ordered crystals, without zero-point energy, spin–orbit coupling, a Hubbard U or long-range dispersion forces."}, "structure": {"cell": {"a": 7.291, "c": 4.136}, "sites": [["Ti", "2a", 0, 0, 0], ["Be", "8f", 0.25, 0.25, 0.25], ["Be", "8i", 0.3509, 0, 0], ["Be", "8j", 0.283, 0.5, 0]], "relaxed_in": "PBEsol", "starting_structure": "a calculated one from the Materials Project", "before_relaxation": {"space_group": "I4/mmm", "cell": {"a": 7.325, "c": 4.164}, "sites": [["Ti", "2a", 0, 0, 0], ["Be", "8f", 0.25, 0.25, 0.25], ["Be", "8i", 0.3508, 0, 0], ["Be", "8j", 0.2829, 0.5, 0]]}}, "values": {"volume_Å3_per_atom": 8.46, "density_g_per_cm3": 2.36, "formation_energy_eV_per_atom": -0.144, "band_gap_eV": 0.0, "magnetic_order": "none"}, "notes_on_the_results": {"notes": ["Relaxed TiBe₁₂: space group I4/mmm, 13 atoms in the primitive cell, 8.46 Å³ per atom, 2.36 g/cm³", "Neighbours: Ti has 20 Be (4 at 2.56, 8 at 2.60 and 8 at 2.78 Å). Be1 has 10 Be (2 at 2.07, 4 at 2.11 and 4 at 2.22 Å) and 2 Ti at 2.78 Å [icosahedron]. Be2 has 13 Be at 2.17 to 2.58 Å and 1 Ti at 2.56 Å. Be3 has 10 Be at 2.11 to 2.33 Å and 2 Ti at 2.60 Å [distorted icosahedron].", "Formation energy: −0.144 eV per atom, from ω-Ti (space group P6/mmm; PBEsol puts this form 14 meV per atom lower than hcp Ti) and hcp Be (space group P6_3/mmc).", "Magnetism: no moments. No lower state came from starting with parallel or opposed spins.", "Band gap (PBEsol): none, so it is a metal. The density of states at the Fermi level, averaged over about 0.1 eV, is 0.23 per eV per atom."]}, "run_times": {"this_calculation": ["PBEsol single point, 7 runs: from 3 s (13 atoms, 320 k-points, light settings) to 23 s (13 atoms, 768 k-points) on 4 vCPUs, summing to 65 s.", "PBEsol single point, 2 runs (26 atoms, spin-polarised, light settings): 4 s (180 k-points) and 4 s (160 k-points) on 16 vCPUs (AMD EPYC).", "PBEsol relaxation (13 atoms, 360 k-points, 6 steps): 36 s on 4 vCPUs (Intel Xeon).", "PBEsol relaxation (13 atoms, 768 k-points, 6 steps): 6 s on 16 vCPUs (AMD EPYC).", "PBEsol single point with band energies (13 atoms, 384 k-points, bands at 195 k-points): 38 s on 4 vCPUs (Intel Xeon).", "Together these used 13 vCPU-minutes."]}}